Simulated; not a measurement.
{"material": "amorphous Ta₀.₉Si₀.₁O₂.₄₅ on SiGe", "family": "amorphous insulators on silicon, germanium and other cubic channels", "design": {"channel": "SiGe", "host": "Ta", "guest": "Si", "share": 0.1, "nitrogen": 0}, "what": "one cell of amorphous Ta₀.₉Si₀.₁O₂.₄₅", "formula": "Ta26O71Si3", "method": "Quenched from the melt with the learned potential PET-MAD, which also gave the vibrations, and relaxed with its cell in r²SCAN (our DFT code). The gap with vibrations is from one snapshot, so its difference from the gap at rest is noisy. A gap is at Γ. It passes over one filled level for every 20 anions, and up to as many empty ones that are spread over fewer than ten atoms. The optical permittivity is from r²SCAN in VASP.", "check_against_measurements": {"summary": "This method failed its check, against internal photoemission from one group on 12 channels and photoemission from seven groups on silicon. Between channels, a change in the insulator's conduction edge over the channel's valence edge was 0.68 eV off (root mean square), where 0.5 was allowed and predicting no change gives 0.70. A change of insulator was 0.69 eV off for electrons, against 0.64, and 0.87 for holes, against 0.92. Without silica, both were about twice as far off as predicting no change. Against internal photoemission, the conduction edges of insulators other than silica lay 0.5 eV too low on silicon, on average, and 0.5 eV too high on germanium. Barriers for holes were 0.7 eV too high on average, and Al₂O₃'s and HfO₂'s on silicon 0.9 to 2.3 eV too high. Nine of the alloy channels weren't compared, SiGe among them. The channel's gap, which the barrier for electrons subtracts, is unchecked, as are the density, the permittivity and the bonds.", "properties": {}}, "caveats": ["By our own rule, a cell is partly crystallised if its cations' strongest Bragg peak is over half a perfect crystal's. Glassy ones have 0.15 to 0.4 of it, and some lie between.", "The hybrid's gaps of these glasses can miss those of real films by about 2 eV either way. Silica's is 9.9 eV against a measured 8.9 (Afanas'ev and Stesmans, 2000)."], "quench_ps": 14.1, "partly_crystallised": false, "density_g_cm3": 6.04, "optical_permittivity_zz": 3.466, "gap_ev": {"r2scan": 4.043, "hse06": 5.11, "dielectric_dependent_pbe0": 6.24, "dielectric_dependent_pbe0_with_vibrations": 5.895}, "cations": {"Si": {"anions_around": 4.0, "median_bond_angstrom": 1.636}, "Ta": {"anions_around": 5.5, "median_bond_angstrom": 1.943}}, "largest_force_left_ev_angstrom": 0.042, "structure_from_learned_potential": {"lattice_angstrom": [[11.718, 0.0, 0.0], [0.0, 11.718, 0.0], [0.0, 0.0, 11.718]], "sites_fractional": [["O", 0.595, 0.2542, 0.2985], ["Ta", 0.2028, 0.2076, 0.2342], ["Ta", 0.6824, 0.0216, 0.8134], ["Ta", 0.7381, 0.7994, 0.2923], ["O", 0.4188, 0.9002, 0.9829], ["O", 0.8084, 0.4145, 0.2846], ["O", 0.3483, 0.4604, 0.3021], ["Ta", 0.012, 0.9596, 0.255], ["Ta", 0.7615, 0.7986, 0.0125], ["O", 0.7299, 0.6413, 0.9727], ["O", 0.1078, 0.6063, 0.105], ["O", 0.0764, 0.8485, 0.1703], ["Ta", 0.4777, 0.5655, 0.7019], ["Ta", 0.4072, 0.019, 0.0993], ["O", 0.8947, 0.5464, 0.7861], ["O", 0.7272, 0.8712, 0.8729], ["O", 0.9165, 0.7921, 0.0279], ["O", 0.2275, 0.04, 0.4986], ["Ta", 0.926, 0.8021, 0.5546], ["O", 0.1195, 0.488, 0.8445], ["Ta", 0.6122, 0.0845, 0.3205], ["Si", 0.357, 0.7713, 0.2836], ["O", 0.4495, 0.7034, 0.3604], ["O", 0.4332, 0.0509, 0.6126], ["O", 0.6046, 0.47, 0.1093], ["O", 0.801, 0.529, 0.523], ["O", 0.5318, 0.9583, 0.7971], ["O", 0.282, 0.0605, 0.1889], ["O", 0.7581, 0.1008, 0.2546], ["Ta", 0.7948, 0.0963, 0.0952], ["O", 0.2809, 0.451, 0.0464], ["O", 0.6333, 0.3851, 0.9129], ["Ta", 0.8645, 0.5351, 0.3773], ["O", 0.681, 0.7541, 0.1541], ["O", 0.0563, 0.8633, 0.6185], ["O", 0.3087, 0.8718, 0.622], ["O", 0.4077, 0.8567, 0.1853], ["Ta", 0.5987, 0.548, 0.9654], ["O", 0.4504, 0.0727, 0.3748], ["O", 0.7627, 0.1014, 0.9276], ["O", 0.1471, 0.3704, 0.2294], ["O", 0.8661, 0.896, 0.2716], ["Ta", 0.1125, 0.5777, 0.4962], ["O", 0.0835, 0.1103, 0.2811], ["O", 0.6326, 0.9189, 0.3215], ["O", 0.414, 0.2788, 0.5311], ["Ta", 0.3641, 0.1263, 0.492], ["O", 0.3208, 0.3404, 0.8648], ["O", 0.8075, 0.8954, 0.4896], ["Si", 0.7023, 0.9681, 0.547], ["O", 0.6772, 0.7064, 0.4119], ["O", 0.7576, 0.393, 0.6931], ["O", 0.1639, 0.5892, 0.3331], ["O", 0.5424, 0.0663, 0.1631], ["O", 0.943, 0.057, 0.1194], ["O", 0.2067, 0.4432, 0.5205], ["O", 0.6683, 0.0811, 0.4781], ["O", 0.0499, 0.9057, 0.4064], ["O", 0.3547, 0.2701, 0.1678], ["Ta", 0.3389, 0.3981, 0.4494], ["O", 0.6207, 0.1693, 0.763], ["O", 0.3168, 0.543, 0.7172], ["O", 0.1962, 0.7104, 0.5164], ["O", 0.2939, 0.6481, 0.9376], ["O", 0.6097, 0.5945, 0.5897], ["Ta", 0.3063, 0.2736, 0.0167], ["Ta", 0.0777, 0.741, 0.0293], ["Ta", 0.6332, 0.3282, 0.767], ["O", 0.0617, 0.588, 0.6543], ["O", 0.9687, 0.6808, 0.4641], ["Ta", 0.366, 0.7563, 0.0359], ["O", 0.4286, 0.5213, 0.52], ["O", 0.2749, 0.8455, 0.3644], ["Ta", 0.6728, 0.3638, 0.2131], ["O", 0.0478, 0.6906, 0.874], ["Ta", 0.5555, 0.6016, 0.4307], ["O", 0.5152, 0.3976, 0.6941], ["O", 0.8345, 0.7208, 0.6561], ["Ta", 0.1911, 0.8769, 0.5048], ["O", 0.756, 0.001, 0.6727], ["O", 0.1665, 0.2216, 0.0612], ["Ta", 0.2799, 0.4982, 0.8721], ["O", 0.0032, 0.4739, 0.4153], ["O", 0.7348, 0.948, 0.0821], ["O", 0.6037, 0.4859, 0.3418], ["O", 0.4692, 0.7314, 0.7095], ["O", 0.5049, 0.673, 0.021], ["O", 0.591, 0.886, 0.5683], ["Ta", 0.2168, 0.5117, 0.2041], ["O", 0.8481, 0.6605, 0.2817], ["O", 0.3877, 0.1332, 0.9848], ["O", 0.6439, 0.5754, 0.788], ["Ta", 0.7694, 0.5628, 0.6818], ["Ta", 0.4631, 0.8911, 0.6676], ["Si", 0.0303, 0.5804, 0.7898], ["O", 0.4609, 0.5282, 0.8679], ["O", 0.2096, 0.8249, 0.0096], ["O", 0.3135, 0.6769, 0.1844], ["O", 0.2689, 0.2451, 0.3826], ["O", 0.7418, 0.2628, 0.1103]]}, "structure_after_r2scan": {"lattice_angstrom": [[12.048, 0.038, -0.221], [0.038, 11.45, -0.173], [-0.221, -0.173, 11.813]], "sites_fractional": [["O", 0.5918, 0.2479, 0.3093], ["Ta", 0.2093, 0.2089, 0.2234], ["Ta", 0.6731, 0.014, 0.8162], ["Ta", 0.7517, 0.7948, 0.2939], ["O", 0.4188, 0.895, 0.9874], ["O", 0.782, 0.4288, 0.2956], ["O", 0.3382, 0.4724, 0.3043], ["Ta", 0.0074, 0.9722, 0.2477], ["Ta", 0.7635, 0.7904, 0.0122], ["O", 0.727, 0.6285, 0.9769], ["O", 0.1101, 0.6121, 0.0966], ["O", 0.065, 0.8632, 0.1542], ["Ta", 0.4865, 0.5642, 0.6984], ["Ta", 0.413, 0.0204, 0.1003], ["O", 0.9087, 0.5378, 0.7862], ["O", 0.7156, 0.8617, 0.8768], ["O", 0.9147, 0.7839, 0.0142], ["O", 0.233, 0.0506, 0.4978], ["Ta", 0.9183, 0.8047, 0.5779], ["O", 0.132, 0.4857, 0.8305], ["Ta", 0.612, 0.0762, 0.3285], ["Si", 0.3634, 0.777, 0.2882], ["O", 0.4608, 0.7161, 0.3663], ["O", 0.4397, 0.0533, 0.6036], ["O", 0.5873, 0.4642, 0.1114], ["O", 0.81, 0.5297, 0.5401], ["O", 0.5237, 0.9608, 0.7968], ["O", 0.2884, 0.0614, 0.1844], ["O", 0.7529, 0.0984, 0.2663], ["Ta", 0.7773, 0.0976, 0.107], ["O", 0.2794, 0.454, 0.0424], ["O", 0.6327, 0.3776, 0.9148], ["Ta", 0.8521, 0.549, 0.3853], ["O", 0.6958, 0.7443, 0.1565], ["O", 0.0527, 0.8807, 0.6066], ["O", 0.3076, 0.8759, 0.6185], ["O", 0.4106, 0.8601, 0.1912], ["Ta", 0.5951, 0.5409, 0.9694], ["O", 0.453, 0.0685, 0.3714], ["O", 0.7365, 0.0977, 0.9397], ["O", 0.1498, 0.3718, 0.2165], ["O", 0.8698, 0.9006, 0.2776], ["Ta", 0.1034, 0.5786, 0.4884], ["O", 0.0887, 0.1209, 0.2671], ["O", 0.6383, 0.907, 0.3254], ["O", 0.4101, 0.2854, 0.5316], ["Ta", 0.3679, 0.1299, 0.4848], ["O", 0.3307, 0.3368, 0.8633], ["O", 0.7992, 0.882, 0.4953], ["Si", 0.6967, 0.957, 0.554], ["O", 0.6992, 0.6729, 0.3978], ["O", 0.7626, 0.3861, 0.7012], ["O", 0.1461, 0.5893, 0.3256], ["O", 0.5502, 0.0601, 0.1653], ["O", 0.9259, 0.0731, 0.1249], ["O", 0.2063, 0.4504, 0.511], ["O", 0.667, 0.0734, 0.4864], ["O", 0.068, 0.9232, 0.3891], ["O", 0.3599, 0.2771, 0.1669], ["Ta", 0.3379, 0.4065, 0.4476], ["O", 0.628, 0.164, 0.7513], ["O", 0.3269, 0.536, 0.7109], ["O", 0.1813, 0.7166, 0.5093], ["O", 0.3016, 0.649, 0.931], ["O", 0.6158, 0.5951, 0.5899], ["Ta", 0.312, 0.2794, 0.0159], ["Ta", 0.079, 0.7463, 0.0213], ["Ta", 0.6381, 0.3256, 0.7656], ["O", 0.0615, 0.5897, 0.6477], ["O", 0.9562, 0.6915, 0.4752], ["Ta", 0.3674, 0.7519, 0.042], ["O", 0.4305, 0.5313, 0.5208], ["O", 0.2806, 0.8454, 0.37], ["Ta", 0.6527, 0.3652, 0.2243], ["O", 0.0572, 0.6942, 0.8643], ["Ta", 0.5573, 0.6044, 0.4349], ["O", 0.5232, 0.3932, 0.6869], ["O", 0.8393, 0.7232, 0.6818], ["Ta", 0.1872, 0.8855, 0.4986], ["O", 0.7533, 0.9839, 0.6812], ["O", 0.1784, 0.2184, 0.0516], ["Ta", 0.289, 0.4969, 0.8599], ["O", 0.988, 0.4782, 0.4138], ["O", 0.7361, 0.9393, 0.0877], ["O", 0.5738, 0.4761, 0.3461], ["O", 0.4699, 0.7312, 0.704], ["O", 0.5046, 0.6696, 0.0299], ["O", 0.5863, 0.8764, 0.5681], ["Ta", 0.2131, 0.5182, 0.2005], ["O", 0.8674, 0.6635, 0.2795], ["O", 0.3959, 0.1335, 0.988], ["O", 0.6451, 0.5692, 0.7878], ["Ta", 0.7763, 0.558, 0.6923], ["Ta", 0.4585, 0.8937, 0.6618], ["Si", 0.0388, 0.5775, 0.782], ["O", 0.4665, 0.5282, 0.8635], ["O", 0.2127, 0.8233, 0.0177], ["O", 0.3155, 0.6776, 0.1906], ["O", 0.2775, 0.2503, 0.3727], ["O", 0.7234, 0.2634, 0.1225]]}, "run_times": ["r²SCAN and HSE06 on the channel's crystal in our DFT code (8 atoms): 40 s on 16 vCPUs (AMD EPYC).", "melt, quench and vibrations of the glass with PET-MAD, 6 runs (100 atoms): 1,555 to 1,980 s each on 4 vCPUs (AMD EPYC).", "r²SCAN relaxation of the glass in our DFT code, 6 runs (100 atoms): 198 to 371 s each on 16 vCPUs (AMD EPYC, Intel Xeon).", "levels of the glass in our DFT code, once with HSE06 and twice with dielectric-dependent PBE0, 6 runs (100 atoms): 230 to 503 s each on 16 vCPUs (AMD EPYC, Intel Xeon).", "melt and quench of the insulator on the channel with PET-MAD, 10 runs (218 atoms): 597 to 1,626 s each on 16 vCPUs (AMD EPYC, Intel Xeon).", "r²SCAN relaxation of the stack in our DFT code, 10 runs (218 atoms): 167 to 745 s each on 16 vCPUs (AMD EPYC, Intel Xeon)."]}